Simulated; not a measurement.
{"formula": "Ti8CN4", "space_group": "R-3m", "property": "relaxed structure and formation energy", "method": {"name": "r²SCAN", "program": "dft", "known_error": "On compounds other than oxides and halides in our tests, it missed measured formation enthalpies by 0.06 eV per atom and volumes by 1.6% on average. Its competing phases and elements may have used any of our builds. Put on one zero, their energies agreed within 0.13 meV per atom in nine of ten, but about one magnetic run in fifty ended in another state."}, "notes": ["A learned potential took the relaxation's first steps, and DFT finished it. No distortion of lower symmetry was looked for, except any that an order of spins or orbitals brings, so the crystal may be unstable against one.", "The hull is built from a list of measured and predicted phases of these elements, in the same method. Most of those were relaxed by a learned potential and then loosely by DFT, which in a few left the potential's cell as it was.", "In our tests the cohesive energies of 22 transition metals missed by 0.4 eV per atom on average, and a compound carries its elements' errors in proportion.", "The states at the Fermi level are averaged over about 0.1 eV.", "A label such as Ti1 counts that element's sites, in the structure's order.", "The formation energy is relative to ω-Ti (lower in r²SCAN than its usual form), graphite and N₂ molecules.", "Our list of phases has no other structure of this formula, so none was compared."], "structure": {"cell": {"a": 5.98, "c": 14.677}, "sites": [["Ti", "6c", 0, 0, 0.2457], ["Ti", "18h", 0.1637, 0.8363, 0.0871], ["C", "3a", 0, 0, 0], ["N", "3b", 0, 0, 0.5], ["N", "9d", 0.5, 0, 0.5]], "relaxed_in": "r²SCAN", "before_relaxation": {"source": "a calculated one from the Alexandria database", "space_group": "R-3m", "cell": {"a": 6.014, "c": 14.705}, "sites": [["Ti", "6c", 0, 0, 0.2458], ["Ti", "18h", 0.1635, 0.8365, 0.0873], ["C", "3a", 0, 0, 0], ["N", "3b", 0, 0, 0.5], ["N", "9d", 0.5, 0, 0.5]]}}, "values": {"formation_energy_eV_per_atom": -1.459, "energy_above_hull_meV_per_atom": 31, "cohesive_energy_eV_per_atom": 6.4, "band_gap_eV": 0.0, "states_at_fermi_level_per_eV_per_atom": 0.53, "unenhanced_sommerfeld_coefficient_mJ_per_K2_per_mol_of_atoms": 1.24, "density_g_per_cm3": 4.94, "volume_Å3_per_atom": 11.66, "magnetic_order": "none", "dimensions_of_bonding": 3, "is_polar": false, "nearest_neighbours_Å": {"Ti–N": 2.07, "Ti–C": 2.12}, "neighbours": {"Ti1": "3 N at 2.08 Å and 12 Ti (3 at 2.88, 6 at 2.99 and 3 at 3.11 Å)", "Ti2": "3 N (2 at 2.07 and 1 at 2.11 Å), 1 C at 2.12 Å and 12 Ti at 2.88 to 3.11 Å", "C": "6 Ti at 2.12 Å", "N1": "6 Ti at 2.11 Å", "N2": "6 Ti (4 at 2.07 and 2 at 2.08 Å)"}, "lowest_mixture_of_other_formulas": [{"formula": "Ti2N", "space_group": "P4_2/mnm", "share_of_atoms": 0.577, "formation_energy_eV_per_atom": -1.458, "structure_is_from": "the Materials Project"}, {"formula": "Ti6C3N2", "space_group": "C2/m", "share_of_atoms": 0.282, "formation_energy_eV_per_atom": -1.376, "structure_is_by_analogy": true}, {"formula": "Ti6N5", "space_group": "C2/m", "share_of_atoms": 0.141, "formation_energy_eV_per_atom": -1.854, "structure_is_from": "Alexandria"}], "energy_above_that_mixture_meV_per_atom": 31}, "notes_on_the_results": {"notes": ["Through its 3 N, Ti1 shares edges with 3 Ti, and corners with 9 Ti (Ti–N–Ti 92 to 180°). Through its 1 C and 3 N, Ti2 shares edges with 5 Ti, and corners with 10 Ti (Ti–N/C–Ti 92 to 180°).", "The relaxed crystal is itself among the listed phases, one from Alexandria.", "No lower state came from starting with parallel or opposed spins."]}, "run_times": {"relaxation_and_ground_state": ["The learned potential PET-MAD, first guess at the structure, which DFT may not use (13 atoms): 11 s on 4 vCPUs (Intel Xeon).", "r²SCAN single point, 7 runs (13 atoms): from 6 s (6×6×6 k-mesh, light settings) to 14 s (6×6×6 k-mesh, spin-polarised, light settings) on 4 vCPUs (AMD EPYC), summing to 71 s.", "r²SCAN single point, 4 runs (26 atoms, 108 k-points, spin-polarised, light settings): 8 to 17 s each on 16 vCPUs (AMD EPYC), summing to 46 s.", "r²SCAN relaxation (13 atoms, 320 k-points, 4 steps): 6 s on 16 vCPUs (AMD EPYC).", "r²SCAN single point with band energies (13 atoms, 7×7×7 k-mesh, bands at 162 k-points): 7 s on 16 vCPUs (AMD EPYC).", "Together these used 21 vCPU-minutes."]}}